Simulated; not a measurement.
{"formula": "Co5Ga3Sn2", "space_group": "Cmcm", "property": "magnetic ground state among collinear orders", "method": {"name": "r²SCAN", "program": "dft", "known_error": "On metals of V to Ni other than oxides and halides in our tests, it told rightly whether a magnet has a net moment or is an antiferromagnet in 82 of 96, made strong magnets' net moments 14% too large on average, and gave moments to 13 of 22 that have no magnetic order. Its competing phases and elements may have used any of our builds. Put on one zero, their energies agreed within 0.13 meV per atom in nine of ten, but about one magnetic run in fifty ended in another state."}, "notes": ["The moments are spins alone, and a site's is that within a sphere whose radius is about 0.4 of its atom's shortest bond.", "A label such as Co1 counts that element's sites, in the structure's order.", "The values with spin–orbit coupling rest on a further run, with no atom moved and the spins started along c. All the others leave it out.", "r²SCAN puts the magnetic metals Cr, Fe and Co too low in energy beside many of their compounds, so one that has been made can seem unstable, most of all where that element is among its competing phases. r²SCAN puts grey tin, the reference for Sn, about 0.1 eV per atom too far below white tin, the metal (against the real difference in Mehl et al., arXiv:2010.07168). So a metal's formation energy can be about 0.1 eV too high for each Sn atom, as our fit to measured intermetallics also finds, with a wide scatter. That changes its energy above the hull only where elemental Sn is a competing phase.", "Plain r²SCAN's moments in the antiferromagnetic metals that we tested were about right where the measured ones are large, but 1 to 2 μB too high where those are about 2 μB or less. Plain r²SCAN also gives moments, small or large, to many metals that have no magnetic order."], "caution": "Some of these results are doubtful; see the notes after them.", "values": {"magnetic_order": "antiferromagnetic", "kind_of_order_is_decided_in_this_method": true, "net_moment_μB_per_formula_unit": 0.0, "site_moments_μB": {"Co1": [1.73, -1.73], "Co2": [1.09, -1.09], "Co3": [1.11, -1.11]}, "with_spin_orbit": {"sizes_of_spin_moments_μB": {"Co": {"from": 1.06, "to": 1.72}}}, "without_it_on_the_same_k_points": {"sizes_of_spin_moments_μB": {"Co": {"from": 1.07, "to": 1.73}}}, "list_of_orders": [{"order": "parallel spins", "energy_meV_per_magnetic_atom": 0}, {"order": "spins opposed in none of the Co1–Co2 pairs at 2.59 Å, none of the Co1–Co3 pairs at 2.63 Å, none of the Co2–Co3 pairs at 2.64 Å and all of the Co3–Co3 pairs at 2.83 Å", "energy_meV_per_magnetic_atom": 2.8}, {"order": "spins opposed in none of the Co1–Co2 pairs at 2.59 Å, none of the Co1–Co3 pairs at 2.63 Å, half of the Co2–Co3 pairs at 2.64 Å and none of the Co3–Co3 pairs at 2.83 Å", "energy_meV_per_magnetic_atom": 3.4}, {"order": "the ground state's order (spins opposed in none of the Co1–Co2 pairs at 2.59 Å, none of the Co1–Co3 pairs at 2.63 Å, all of the Co2–Co3 pairs at 2.64 Å and none of the Co3–Co3 pairs at 2.83 Å)", "energy_meV_per_magnetic_atom": 11.5}, {"order": "spins opposed in all of the Co1–Co2 pairs at 2.59 Å, none of the Co1–Co3 pairs at 2.63 Å, none of the Co2–Co3 pairs at 2.64 Å and none of the Co3–Co3 pairs at 2.83 Å", "energy_meV_per_magnetic_atom": 33}]}, "structure": {"cell": {"a": 4.165, "b": 12.019, "c": 11.394}, "sites": [["Co", "4c", 0, 0.3366, 0.25], ["Co", "8f", 0, 0.1614, 0.1257], ["Co", "8f", 0, 0.4893, 0.6217], ["Ga", "4a", 0, 0, 0], ["Ga", "8f", 0, 0.3306, 0.016], ["Sn", "4c", 0, 0.6997, 0.25], ["Sn", "4c", 0, 0.9707, 0.25]], "relaxed_in": "r²SCAN", "starting_structure": "a guess, made by putting other elements into another crystal's structure, and relaxing or resizing it with learned potentials"}, "ground_state": {"method": "r²SCAN", "program": "dft", "energy_above_hull_meV_per_atom": 97}, "notes_on_the_results": {"notes": ["By their coarse meshes of k-points, the list's energies can be several meV off.", "Spins are parallel out to 2.55 Å, and opposed in all of the Co2–Co3 pairs at 2.76 Å and in none of the Co3–Co3 pairs at 2.79 Å. The spins form alternating (100) layers, 2.1 Å apart.", "This is the lowest state found from 78 collinear starts. The list's distances and energies, per Co, are from rougher runs with fewer k-points, on the structure relaxed from parallel spins. With the two compared states relaxed and with the full k-points, this state lies 16.3 meV per Co below parallel spins. The list leaves out further states, from +14.0 up.", "By our own fit to the orders' energies, the couplings compete. So a non-collinear order, which this search leaves out, may be lower.", "This order ends lower than in the list, after a relaxation that shifts atoms by up to 0.10 Å."]}}